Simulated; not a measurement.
{"series": "Ti(CH3)2* + H* → Ti(CH3)* + CH4*, on the clean faces of conductors", "what_changes": "the face", "about": "These values are gathered from the members' own records, and the series may have further members that aren't given here. A pair of members is compared in the methods that have both. The methods disagree on it if two put it in opposite orders, each by more than any stated margin, and it's otherwise too close to tell if one is within that margin. Signs are counted likewise. A percentage is null where the mean size is within the margin. Agreement between methods doesn't show that they're right.", "quantities": [{"quantity": "the reaction's energy, in eV", "methods_and_checks": ["Plane-wave PAW DFT. rev-vdW-DF2 made the structures and vibrations, from starts that learned potentials proposed, and r²SCAN+rVV10, optB88-vdW and RPBE are single points on those structures. optB88-vdW is close kin to rev-vdW-DF2, so their agreement shows little, and RPBE has no dispersion, so it binds large fragments too weakly. A star marks what is adsorbed. Each fragment is alone in its cell on a clean face, where a film that grows is crowded and rough. Energies are electronic, with no zero-point energy unless they say so. Against 9 binding energies of H, O and small molecules on Ru, Rh and Ir, derived from measurements, the mean absolute error was 0.33 eV (29% of the mean size) in rev-vdW-DF2, 0.49 (43%) in r²SCAN+rVV10, 0.33 (29%) in optB88-vdW and 0.29 (25%) in RPBE. In rev-vdW-DF2, all of them were too strong. RPBE's error is mostly that of NH₃ and two alkanes, which it binds too weakly or not at all. In rev-vdW-DF2, 7 differences between them of over 0.2 eV (0.61 on average) were 25% off, and 100% had the right sign. So rev-vdW-DF2 missed our pass mark (0.2 eV and 25%, with differences under 50% off and 85% right in sign). Trends between faces are barely tested. No measured case had a halogen, a precursor or a large ligand, or was on Mo or a compound. In all 26 whole reactions that were checked against tabulated enthalpies (of metal halides, carbonyls and RuO₄), all four methods put the way from the gaseous precursor to the film too far uphill, by a mean 1.6 to 1.9 eV a molecule (47% to 57% of the mean size). Their spread doesn't show this error, and how it's shared among the steps is unknown."], "members": [{"member": "Al₃Ti(110)", "rev-vdW-DF2": 0.18, "r²SCAN+rVV10": 0.1, "optB88-vdW": 0.14, "RPBE": -0.22}, {"member": "C49-TiSi₂(021)", "note": "Ti(CH3)2* is 0.12 eV higher in rev-vdW-DF2 in the lowest pose found with no bond past the usual limit.", "rev-vdW-DF2": -0.11, "r²SCAN+rVV10": 0.03, "optB88-vdW": -0.17, "RPBE": -0.48}, {"member": "C54-TiSi₂(111)", "rev-vdW-DF2": -0.53, "r²SCAN+rVV10": -0.49, "optB88-vdW": -0.52, "RPBE": -0.89}, {"member": "C54-TiSi₂(131)", "rev-vdW-DF2": 0.58, "r²SCAN+rVV10": 0.53, "optB88-vdW": 0.55, "RPBE": 0.38}, {"member": "TiN(100)", "rev-vdW-DF2": 0.35, "r²SCAN+rVV10": 0.55, "optB88-vdW": 0.41, "RPBE": 0.12}, {"member": "TiSi(210)", "rev-vdW-DF2": 0.39, "r²SCAN+rVV10": 0.34, "optB88-vdW": 0.36, "RPBE": 0.17}, {"member": "Ti₅Si₃(0001)", "note": "Ti(CH3)2* has no spin in r²SCAN+rVV10, which would make the slab a stronger magnet. Its energy includes rev-vdW-DF2's change with spin less the clean slab's, of -0.03 eV. Ti(CH3)2* had the program's warning on its electronic state: unconfirmed state. H* has no spin in r²SCAN+rVV10, which would make the slab a stronger magnet. Its energy includes rev-vdW-DF2's change with spin less the clean slab's, of -0.03 eV. H* had the program's warning on its electronic state: changed order, unconfirmed state. Ti(CH3)* has no spin in r²SCAN+rVV10, which would make the slab a stronger magnet. Its energy includes rev-vdW-DF2's change with spin less the clean slab's, of -0.05 eV. Ti(CH3)* had the program's warning on its electronic state: changed order, unconfirmed state. CH4* has no spin in r²SCAN+rVV10, which would make the slab a stronger magnet. Its energy includes rev-vdW-DF2's change with spin less the clean slab's, of -0.01 eV. CH4* had the program's warning on its electronic state: unconfirmed state.", "rev-vdW-DF2": 1.28, "r²SCAN+rVV10": 1.42, "optB88-vdW": 1.26, "RPBE": 1.0}], "agreement": {"margin": 0.05, "all methods but RPBE": {"on_each_member's_sign": {"agree": 6, "disagree": 0, "too_close_to_tell": 1}, "on_each_pair's_order": {"agree": 19, "disagree": 0, "too_close_to_tell": 2}}, "all methods": {"on_each_member's_sign": {"agree": 5, "disagree": 1, "too_close_to_tell": 1}, "on_each_pair's_order": {"agree": 19, "disagree": 0, "too_close_to_tell": 2}}, "r²SCAN+rVV10 against rev-vdW-DF2": {"on_each_member's_sign": {"agree": 6, "disagree": 0, "too_close_to_tell": 1}, "on_each_pair's_order": {"agree": 19, "disagree": 0, "too_close_to_tell": 2}, "mean_difference": 0.0486, "mean_absolute_difference_as_percent_of_the_mean_size": 20.5, "mean_absolute_difference_in_changes_between_members_as_percent_of_their_mean_size": 20.1}, "optB88-vdW against rev-vdW-DF2": {"on_each_member's_sign": {"agree": 7, "disagree": 0}, "on_each_pair's_order": {"agree": 20, "disagree": 0, "too_close_to_tell": 1}, "mean_difference": -0.0157, "mean_absolute_difference_as_percent_of_the_mean_size": 7.3, "mean_absolute_difference_in_changes_between_members_as_percent_of_their_mean_size": 6.7}, "RPBE against rev-vdW-DF2": {"on_each_member's_sign": {"agree": 6, "disagree": 1}, "on_each_pair's_order": {"agree": 20, "disagree": 0, "too_close_to_tell": 1}, "mean_difference": -0.294, "mean_absolute_difference_as_percent_of_the_mean_size": 60.2, "mean_absolute_difference_in_changes_between_members_as_percent_of_their_mean_size": 14.7}}}, {"quantity": "the barrier, as the rise from the reactants to the highest of them, the top and the products, in eV", "methods_and_checks": ["Plane-wave PAW DFT. rev-vdW-DF2 made the structures and vibrations, from starts that learned potentials proposed, and r²SCAN+rVV10, optB88-vdW and RPBE are single points on those structures. optB88-vdW is close kin to rev-vdW-DF2, so their agreement shows little, and RPBE has no dispersion, so it binds large fragments too weakly. A star marks what is adsorbed. Each fragment is alone in its cell on a clean face, where a film that grows is crowded and rough. Energies are electronic, with no zero-point energy unless they say so. Against 15 barriers of small molecules on Ru, Rh, Ir and NiAl, derived from measurements (three are those of functionals that match molecular beams, one of them RPBE), the mean absolute error was 0.41 eV (46% of the mean size) in rev-vdW-DF2, 0.50 (55%) in r²SCAN+rVV10, 0.35 (39%) in optB88-vdW and 0.16 (18%) in RPBE. On average rev-vdW-DF2 put the 7 from the gas 0.56 eV (77%) too low, the 5 splittings on the surface 0.29 eV (31%) too low and the 3 recombinations 0.28 eV (22%) too high. In rev-vdW-DF2, 29 differences between them of over 0.2 eV (0.87 on average) were 58% off, and 86% had the right sign. So rev-vdW-DF2 missed our pass mark (0.2 eV and 25%, with differences under 50% off and 85% right in sign). RPBE met it. Trends between faces are barely tested. No measured case had a halogen, a precursor or a large ligand, or was on Mo or a silicide. In all 26 whole reactions that were checked against tabulated enthalpies (of metal halides, carbonyls and RuO₄), all four methods put the way from the gaseous precursor to the film too far uphill, by a mean 1.6 to 1.9 eV a molecule (47% to 57% of the mean size). Their spread doesn't show this error, and how it's shared among the steps is unknown."], "members": [{"member": "Al₃Ti(110)", "note": "The minimum just before the top, with the reactants side by side, lies 0.11 eV below them apart, so the barrier from there is that much higher.", "rev-vdW-DF2": 0.76, "r²SCAN+rVV10": 0.83, "optB88-vdW": 0.77, "RPBE": 0.59}, {"member": "C49-TiSi₂(021)", "note": "Ti(CH3)2* is 0.12 eV higher in rev-vdW-DF2 in the lowest pose found with no bond past the usual limit. ", "rev-vdW-DF2": 1.11, "r²SCAN+rVV10": 1.25, "optB88-vdW": 1.12, "RPBE": 1.09}, {"member": "C54-TiSi₂(111)", "r²SCAN+rVV10": 0.89, "optB88-vdW": 0.91, "RPBE": 0.74}, {"member": "C54-TiSi₂(131)", "r²SCAN+rVV10": 1.47, "optB88-vdW": 1.42, "RPBE": 1.38}, {"member": "TiN(100)", "note": "On the lowest proposed path DFT couldn't converge this step's saddle, so the barrier is only an estimate, which may be too high or too low. The minimum just before the top, with the reactants side by side, lies 0.91 eV below them apart, so the barrier from there is that much higher.", "rev-vdW-DF2": 0.46, "r²SCAN+rVV10": 0.66, "optB88-vdW": 0.52, "RPBE": 0.17}, {"member": "TiSi(210)", "note": "The minimum just before the top, with the reactants side by side, lies 0.19 eV below them apart, so the barrier from there is that much higher.", "rev-vdW-DF2": 0.7, "r²SCAN+rVV10": 0.75, "optB88-vdW": 0.75, "RPBE": 0.69}, {"member": "Ti₅Si₃(0001)", "note": "On the lowest proposed path DFT couldn't converge this step's saddle, so the barrier is only an estimate, which may be too high or too low. Ti(CH3)2* has no spin in r²SCAN+rVV10, which would make the slab a stronger magnet. Its energy includes rev-vdW-DF2's change with spin less the clean slab's, of -0.03 eV. Ti(CH3)2* had the program's warning on its electronic state: unconfirmed state. H* has no spin in r²SCAN+rVV10, which would make the slab a stronger magnet. Its energy includes rev-vdW-DF2's change with spin less the clean slab's, of -0.03 eV. H* had the program's warning on its electronic state: changed order, unconfirmed state. Ti(CH3)* has no spin in r²SCAN+rVV10, which would make the slab a stronger magnet. Its energy includes rev-vdW-DF2's change with spin less the clean slab's, of -0.05 eV. Ti(CH3)* had the program's warning on its electronic state: changed order, unconfirmed state. CH4* has no spin in r²SCAN+rVV10, which would make the slab a stronger magnet. Its energy includes rev-vdW-DF2's change with spin less the clean slab's, of -0.01 eV. CH4* had the program's warning on its electronic state: unconfirmed state. The top has no spin in r²SCAN+rVV10, which would make the slab a stronger magnet. Its energy includes rev-vdW-DF2's change with spin less the clean slab's, of -0.06 eV. The top had the program's warning on its electronic state: unconfirmed state.", "rev-vdW-DF2": 1.9, "r²SCAN+rVV10": 2.07, "optB88-vdW": 1.92, "RPBE": 1.89}]}]}